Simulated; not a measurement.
{"formula": "Rb3Pu2TiSe6", "space_group": "C2/m", "property": "magnetic ground state among collinear orders", "method": {"name": "r²SCAN+rVV10", "program": "dft", "known_error": "On compounds of Ce, Yb and the actinides in our tests, it told rightly whether a magnet has a net moment or is an antiferromagnet in 29 of 41, and gave moments to 30 of 43 that have no magnetic order."}, "notes": ["The moments are spins alone, and a site's is that within a sphere whose radius is about 0.4 of its atom's shortest bond.", "A label such as Se1 counts that element's sites, in the structure's order.", "The values with spin–orbit coupling rest on a further run, with no atom moved and the spins started along c. All the others leave it out. A small change in an actinide's spin doesn't show that the coupling matters little.", "A partly filled 5f shell has several states in r²SCAN, and a calculation can end in one that is up to 0.1 eV per atom above the lowest, with another gap and another ranking of the magnetic orders.", "The moments on plutonium are the spins alone, without the orbital moment, which opposes the spin and is usually as large or larger. The real moments on plutonium, and their order, may be quite different, or they may vanish. With five 5f electrons plutonium's real moment is about 1 μB at most, and with six it is zero, so a larger spin here doesn't mean a larger real moment.", "r²SCAN puts the filled 5f levels of plutonium too high and the empty ones too low, so the real gap may be much wider than r²SCAN's."], "caution": "Some of these results are doubtful; see the notes after them.", "values": {"magnetic_order": "ferromagnetic", "kind_of_order_is_decided_in_this_method": false, "net_moment_μB_per_formula_unit": 11.0, "magnetisation_T": 0.36, "site_moments_μB": {"Pu": 4.83, "Ti": 0.9, "Se1": -0.06, "Se2": -0.06}, "with_spin_orbit": {"sizes_of_spin_moments_μB": {"Pu": 4.64, "Ti": 0.93}, "net_spin_moment_μB_per_formula_unit": 10.7}, "without_it_on_the_same_k_points": {"sizes_of_spin_moments_μB": {"Pu": 4.83, "Ti": 0.9}, "net_spin_moment_μB_per_formula_unit": 11.0}, "list_of_orders": [{"order": "spins opposed in none of the Pu–Ti pairs at 4.16 Å, none of the Pu–Pu pairs at 4.18 Å and all of the Pu–Ti pairs at 8.20 Å", "energy_meV_per_magnetic_atom": -0.2}, {"order": "parallel spins", "energy_meV_per_magnetic_atom": 0}, {"order": "spins opposed in 1/4 of the Pu–Ti pairs at 4.16 Å, 1/3 of the Pu–Pu pairs at 4.18 Å and 1/4 of the Pu–Ti pairs at 8.20 Å", "energy_meV_per_magnetic_atom": 3.2}, {"order": "Pu opposed to Ti (spins opposed in all of the Pu–Ti pairs at 4.16 Å, none of the Pu–Pu pairs at 4.18 Å and all of the Pu–Ti pairs at 8.20 Å)", "energy_meV_per_magnetic_atom": 16.0}]}, "structure": {"cell": {"a": 7.197, "b": 12.591, "c": 8.22, "beta": 107.36}, "sites": [["Rb", "2a", 0, 0, 0], ["Rb", "4g", 0, 0.3272, 0], ["Pu", "4h", 0, 0.1656, 0.5], ["Ti", "2d", 0, 0.5, 0.5], ["Se", "4i", 0.2521, 0, 0.6971], ["Se", "8j", 0.2184, 0.3461, 0.6916]], "relaxed_in": "r²SCAN+rVV10", "starting_structure": "a calculated one from the Alexandria database"}, "ground_state": {"method": "r²SCAN+rVV10", "program": "dft", "energy_above_hull_meV_per_atom": 37}, "notes_on_the_results": {"notes": ["By their coarse meshes of k-points, the list's energies can be several meV off.", "The magnetic order is undecided, since the lowest states are too close to rank with confidence. One of them has opposed spins and no net moment, and the values are for another.", "This is the lowest state found from 13 collinear starts. The list's distances and energies, per Pu or Ti atom, are from rougher runs with fewer k-points, on the structure relaxed from parallel spins. With the full k-points, and relaxed only where that promised a gain, the best other state lies within 0.1 meV per Pu or Ti atom of it. The gap depends on the order: in r²SCAN+rVV10 and on the same k-points, another state, with opposed spins and no net moment, has a gap that is 0.07 eV wider. In the rougher runs, an opposed order at +3.2 meV per Pu or Ti atom has a gap in r²SCAN+rVV10 that is 0.30 eV wider than parallel spins'. The list leaves out further states, from +6.0 up."]}}